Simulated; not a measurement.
{"material": "amorphous Nb₀.₆Ta₀.₄O₂.₅ on 4H-SiC", "family": "amorphous insulators on GaN and silicon carbide", "design": {"channel": "4H-SiC", "host": "Nb", "guest": "Ta", "share": 0.4, "nitrogen": 0}, "what": "one periodic stack of amorphous Nb₀.₆Ta₀.₄O₂.₅ and 4H-SiC(0001), with two interfaces", "formula": "Nb17Ta11C120H24O82Si120", "method": "Quenched from the melt with the learned potential PET-MAD, and partly relaxed in r²SCAN with the channel's inner planes held. The barriers use this stack's line-up, HSE06 edges for the channel, and dielectric-dependent PBE0 edges for the vibrating glass. The channel is two mirrored halves, whose backs are capped with hydrogen and face each other across a gap.", "check_against_measurements": {"summary": "Barriers for holes were compared with 18 photoemission values from three groups, mostly of simple oxides on GaN. A change of insulator within one group's values was 0.63 eV off, against 1.03 eV for predicting no change, but among the metal oxides alone it was hardly better than predicting no change. Barriers for electrons failed the same check (1.6 eV off, no better than no change), and oxynitrides, the interface's own dipole and the other properties are unchecked.", "properties": {"barrier for holes": {"bar": "missed, with an error in a change of 0.63 eV, where 0.5 was allowed and predicting no change gives 1.03", "least_change_taken_as_resolved": "0.65 eV"}}, "failed": {"barrier for electrons": "an error in a change of 1.63 eV, against a bar of 0.50 and 1.60 for predicting no change"}}, "known_limit": "Against 12 measured cases on GaN and SiC, ten of this method's conduction edges were within about 0.8 eV, as often high as low. MgO's was about 3 eV too low, and that of an oxide of Al and Ti 1.5 eV too high. So a change in the barrier for electrons between insulators was no better than predicting none.", "caveats": ["By our own rule, a cell is partly crystallised if its cations' strongest Bragg peak is over half a perfect crystal's. Glassy ones have 0.15 to 0.4 of it, and some lie between.", "The hybrid's gaps of these glasses can miss those of real films by about 2 eV either way. Silica's is 9.9 eV against a measured 8.9 (Afanas'ev and Stesmans, 2000), and MgO's barriers on GaN are 2.3 eV for holes and 0.1 for electrons, against a measured 1.2 and 2.8 (Supardan and colleagues, 2019)."], "quench_ps": 13.8, "partly_crystallised": false, "strongest_bragg_peak_of_the_cations": 0.258, "barriers_ev": {"electrons": -0.287, "holes": 2.206}, "r2scan_gap_at_one_k_point_ev": 0.917, "largest_force_left_ev_angstrom": 0.289, "structure_from_learned_potential": {"lattice_angstrom": [[9.228, 5.328, 0.0], [-9.228, 5.328, 0.0], [0.0, 0.0, 48.035]], "sites_fractional": [["Si", 0.0004, 0.5019, 0.5701], ["Si", 0.1688, 0.8368, 0.5716], ["Si", 0.0038, 0.0, 0.5725], ["Si", 0.1702, 0.3405, 0.5707], ["Si", 0.3364, 0.6709, 0.5688], ["Si", 0.3399, 0.173, 0.5719], ["Si", 0.5004, 0.5037, 0.5705], ["Si", 0.6676, 0.8356, 0.5709], ["Si", 0.506, 0.0021, 0.5724], ["Si", 0.6687, 0.3394, 0.5709], ["Si", 0.8385, 0.6705, 0.5707], ["Si", 0.8418, 0.1732, 0.5709], ["C", 0.1675, 0.6698, 0.5577], ["C", 0.3382, 0.0039, 0.5591], ["C", 0.1697, 0.1701, 0.5593], ["C", 0.3357, 0.5031, 0.5566], ["C", 0.5031, 0.8377, 0.5568], ["C", 0.5026, 0.3377, 0.5573], ["C", 0.6696, 0.6691, 0.5582], ["C", 0.8376, 0.0029, 0.5586], ["C", 0.6708, 0.171, 0.559], ["C", 0.8349, 0.5028, 0.5571], ["C", 0.0033, 0.8365, 0.5573], ["C", 0.0043, 0.338, 0.5567], ["Si", 0.1664, 0.6673, 0.5183], ["Si", 0.3343, 0.0007, 0.519], ["Si", 0.167, 0.167, 0.519], ["Si", 0.3336, 0.5001, 0.5178], ["Si", 0.5006, 0.8345, 0.5181], ["Si", 0.5003, 0.334, 0.5183], ["Si", 0.6671, 0.667, 0.5185], ["Si", 0.8343, 0.0004, 0.5188], ["Si", 0.6672, 0.1672, 0.5189], ["Si", 0.8334, 0.5003, 0.5181], ["Si", 0.0004, 0.834, 0.5184], ["Si", 0.0007, 0.3341, 0.5179], ["C", 0.1667, 0.5, 0.5051], ["C", 0.3333, 0.8333, 0.5051], ["C", 0.1667, 1.0, 0.5051], ["C", 0.3333, 0.3333, 0.5051], ["C", 0.5, 0.6667, 0.5051], ["C", 0.5, 0.1667, 0.5051], ["C", 0.6667, 0.5, 0.5051], ["C", 0.8333, 0.8333, 0.5051], ["C", 0.6667, 1.0, 0.5051], ["C", 0.8333, 0.3333, 0.5051], ["C", 0.0, 0.6667, 0.5051], ["C", 0.0, 0.1667, 0.5051], ["Si", 0.1667, 0.5, 0.4657], ["Si", 0.3333, 0.8333, 0.4657], ["Si", 0.1667, 1.0, 0.4657], ["Si", 0.3333, 0.3333, 0.4657], ["Si", 0.5, 0.6667, 0.4657], ["Si", 0.5, 0.1667, 0.4657], ["Si", 0.6667, 0.5, 0.4657], ["Si", 0.8333, 0.8333, 0.4657], ["Si", 0.6667, 1.0, 0.4657], ["Si", 0.8333, 0.3333, 0.4657], ["Si", 0.0, 0.6667, 0.4657], ["Si", 0.0, 0.1667, 0.4657], ["C", 0.1667, 0.6667, 0.4525], ["C", 0.3333, 0.0, 0.4525], ["C", 0.1667, 0.1667, 0.4525], ["C", 0.3333, 0.5, 0.4525], ["C", 0.5, 0.8333, 0.4525], ["C", 0.5, 0.3333, 0.4525], ["C", 0.6667, 0.6667, 0.4525], ["C", 0.8333, 0.0, 0.4525], ["C", 0.6667, 0.1667, 0.4525], ["C", 0.8333, 0.5, 0.4525], ["C", 0.0, 0.8333, 0.4525], ["C", 0.0, 0.3333, 0.4525], ["Si", 0.1667, 0.6667, 0.4132], ["Si", 0.3333, 0.0, 0.4132], ["Si", 0.1667, 0.1667, 0.4132], ["Si", 0.3333, 0.5, 0.4132], ["Si", 0.5, 0.8333, 0.4132], ["Si", 0.5, 0.3333, 0.4132], ["Si", 0.6667, 0.6667, 0.4132], ["Si", 0.8333, 0.0, 0.4132], ["Si", 0.6667, 0.1667, 0.4132], ["Si", 0.8333, 0.5, 0.4132], ["Si", 0.0, 0.8333, 0.4132], ["Si", 0.0, 0.3333, 0.4132], ["C", 1.0, 0.5, 0.4003], ["C", 0.1667, 0.8333, 0.4003], ["C", 0.0, 0.0, 0.4003], ["C", 0.1667, 0.3333, 0.4003], ["C", 0.3333, 0.6667, 0.4003], ["C", 0.3333, 0.1667, 0.4003], ["C", 0.5, 0.5, 0.4003], ["C", 0.6667, 0.8333, 0.4003], ["C", 0.5, 1.0, 0.4003], ["C", 0.6667, 0.3333, 0.4003], ["C", 0.8333, 0.6667, 0.4003], ["C", 0.8333, 0.1667, 0.4003], ["Si", 1.0, 0.5, 0.3608], ["Si", 0.1667, 0.8333, 0.3608], ["Si", 0.0, 0.0, 0.3608], ["Si", 0.1667, 0.3333, 0.3608], ["Si", 0.3333, 0.6667, 0.3608], ["Si", 0.3333, 0.1667, 0.3608], ["Si", 0.5, 0.5, 0.3608], ["Si", 0.6667, 0.8333, 0.3608], ["Si", 0.5, 1.0, 0.3608], ["Si", 0.6667, 0.3333, 0.3608], ["Si", 0.8333, 0.6667, 0.3608], ["Si", 0.8333, 0.1667, 0.3608], ["C", 0.1667, 0.6667, 0.3477], ["C", 0.3333, 0.0, 0.3477], ["C", 0.1667, 0.1667, 0.3477], ["C", 0.3333, 0.5, 0.3477], ["C", 0.5, 0.8333, 0.3477], ["C", 0.5, 0.3333, 0.3477], ["C", 0.6667, 0.6667, 0.3477], ["C", 0.8333, 0.0, 0.3477], ["C", 0.6667, 0.1667, 0.3477], ["C", 0.8333, 0.5, 0.3477], ["C", 0.0, 0.8333, 0.3477], ["C", 0.0, 0.3333, 0.3477], ["H", 0.1667, 0.6667, 0.3254], ["H", 0.3333, 0.0, 0.3254], ["H", 0.1667, 0.1667, 0.3254], ["H", 0.3333, 0.5, 0.3254], ["H", 0.5, 0.8333, 0.3254], ["H", 0.5, 0.3333, 0.3254], ["H", 0.6667, 0.6667, 0.3254], ["H", 0.8333, 0.0, 0.3254], ["H", 0.6667, 0.1667, 0.3254], ["H", 0.8333, 0.5, 0.3254], ["H", 0.0, 0.8333, 0.3254], ["H", 0.0, 0.3333, 0.3254], ["Si", 0.9981, 0.5007, 0.0012], ["Si", 0.1677, 0.8333, 0.9998], ["Si", 0.9964, 0.9975, 0.9994], ["Si", 0.1629, 0.3329, 0.0003], ["Si", 0.332, 0.6663, 0.9996], ["Si", 0.335, 0.1732, 0.9991], ["Si", 0.502, 0.5005, 0.0014], ["Si", 0.6658, 0.8333, 0.0003], ["Si", 0.5035, 0.0032, 0.0], ["Si", 0.6613, 0.3316, 0.9993], ["Si", 0.8313, 0.6704, 0.9991], ["Si", 0.8331, 0.1653, 0.0031], ["C", 0.1663, 0.6666, 0.0132], ["C", 0.3343, 0.003, 0.0118], ["C", 0.1641, 0.166, 0.012], ["C", 0.3319, 0.4997, 0.0124], ["C", 0.4985, 0.8333, 0.0126], ["C", 0.4989, 0.3337, 0.0143], ["C", 0.6663, 0.6684, 0.0138], ["C", 0.8323, 0.998, 0.014], ["C", 0.6668, 0.1683, 0.0137], ["C", 0.8307, 0.5014, 0.0119], ["C", 0.0011, 0.8337, 0.0126], ["C", 0.9995, 0.3352, 0.0145], ["Si", 0.1667, 0.6667, 0.0525], ["Si", 0.3336, 0.0009, 0.0518], ["Si", 0.1662, 0.1664, 0.0519], ["Si", 0.3329, 0.4999, 0.0522], ["Si", 0.4997, 0.8332, 0.0522], ["Si", 0.4999, 0.3331, 0.0527], ["Si", 0.6669, 0.667, 0.0526], ["Si", 0.8332, 0.9992, 0.0528], ["Si", 0.6662, 0.1671, 0.0527], ["Si", 0.8324, 0.5003, 0.0519], ["Si", 0.0002, 0.8334, 0.0521], ["Si", 0.0002, 0.3339, 0.0531], ["C", 0.1667, 0.5, 0.0654], ["C", 0.3333, 0.8333, 0.0654], ["C", 0.1667, 1.0, 0.0654], ["C", 0.3333, 0.3333, 0.0654], ["C", 0.5, 0.6667, 0.0654], ["C", 0.5, 0.1667, 0.0654], ["C", 0.6667, 0.5, 0.0654], ["C", 0.8333, 0.8333, 0.0654], ["C", 0.6667, 1.0, 0.0654], ["C", 0.8333, 0.3333, 0.0654], ["C", 0.0, 0.6667, 0.0654], ["C", 0.0, 0.1667, 0.0654], ["Si", 0.1667, 0.5, 0.1048], ["Si", 0.3333, 0.8333, 0.1048], ["Si", 0.1667, 1.0, 0.1048], ["Si", 0.3333, 0.3333, 0.1048], ["Si", 0.5, 0.6667, 0.1048], ["Si", 0.5, 0.1667, 0.1048], ["Si", 0.6667, 0.5, 0.1048], ["Si", 0.8333, 0.8333, 0.1048], ["Si", 0.6667, 1.0, 0.1048], ["Si", 0.8333, 0.3333, 0.1048], ["Si", 0.0, 0.6667, 0.1048], ["Si", 0.0, 0.1667, 0.1048], ["C", 0.1667, 0.6667, 0.118], ["C", 0.3333, 0.0, 0.118], ["C", 0.1667, 0.1667, 0.118], ["C", 0.3333, 0.5, 0.118], ["C", 0.5, 0.8333, 0.118], ["C", 0.5, 0.3333, 0.118], ["C", 0.6667, 0.6667, 0.118], ["C", 0.8333, 0.0, 0.118], ["C", 0.6667, 0.1667, 0.118], ["C", 0.8333, 0.5, 0.118], ["C", 0.0, 0.8333, 0.118], ["C", 0.0, 0.3333, 0.118], ["Si", 0.1667, 0.6667, 0.1573], ["Si", 0.3333, 0.0, 0.1573], ["Si", 0.1667, 0.1667, 0.1573], ["Si", 0.3333, 0.5, 0.1573], ["Si", 0.5, 0.8333, 0.1573], ["Si", 0.5, 0.3333, 0.1573], ["Si", 0.6667, 0.6667, 0.1573], ["Si", 0.8333, 0.0, 0.1573], ["Si", 0.6667, 0.1667, 0.1573], ["Si", 0.8333, 0.5, 0.1573], ["Si", 0.0, 0.8333, 0.1573], ["Si", 0.0, 0.3333, 0.1573], ["C", 1.0, 0.5, 0.1702], ["C", 0.1667, 0.8333, 0.1702], ["C", 0.0, 0.0, 0.1702], ["C", 0.1667, 0.3333, 0.1702], ["C", 0.3333, 0.6667, 0.1702], ["C", 0.3333, 0.1667, 0.1702], ["C", 0.5, 0.5, 0.1702], ["C", 0.6667, 0.8333, 0.1702], ["C", 0.5, 1.0, 0.1702], ["C", 0.6667, 0.3333, 0.1702], ["C", 0.8333, 0.6667, 0.1702], ["C", 0.8333, 0.1667, 0.1702], ["Si", 1.0, 0.5, 0.2097], ["Si", 0.1667, 0.8333, 0.2097], ["Si", 0.0, 0.0, 0.2097], ["Si", 0.1667, 0.3333, 0.2097], ["Si", 0.3333, 0.6667, 0.2097], ["Si", 0.3333, 0.1667, 0.2097], ["Si", 0.5, 0.5, 0.2097], ["Si", 0.6667, 0.8333, 0.2097], ["Si", 0.5, 1.0, 0.2097], ["Si", 0.6667, 0.3333, 0.2097], ["Si", 0.8333, 0.6667, 0.2097], ["Si", 0.8333, 0.1667, 0.2097], ["C", 0.1667, 0.6667, 0.2228], ["C", 0.3333, 0.0, 0.2228], ["C", 0.1667, 0.1667, 0.2228], ["C", 0.3333, 0.5, 0.2228], ["C", 0.5, 0.8333, 0.2228], ["C", 0.5, 0.3333, 0.2228], ["C", 0.6667, 0.6667, 0.2228], ["C", 0.8333, 0.0, 0.2228], ["C", 0.6667, 0.1667, 0.2228], ["C", 0.8333, 0.5, 0.2228], ["C", 0.0, 0.8333, 0.2228], ["C", 0.0, 0.3333, 0.2228], ["H", 0.1667, 0.6667, 0.2451], ["H", 0.3333, 0.0, 0.2451], ["H", 0.1667, 0.1667, 0.2451], ["H", 0.3333, 0.5, 0.2451], ["H", 0.5, 0.8333, 0.2451], ["H", 0.5, 0.3333, 0.2451], ["H", 0.6667, 0.6667, 0.2451], ["H", 0.8333, 0.0, 0.2451], ["H", 0.6667, 0.1667, 0.2451], ["H", 0.8333, 0.5, 0.2451], ["H", 0.0, 0.8333, 0.2451], ["H", 0.0, 0.3333, 0.2451], ["O", 0.9055, 0.8752, 0.6597], ["Nb", 0.4562, 0.5955, 0.8927], ["O", 0.0231, 0.3163, 0.9101], ["O", 0.639, 0.3188, 0.966], ["O", 0.8816, 0.7615, 0.911], ["O", 0.6557, 0.8345, 0.6043], ["Nb", 0.4372, 0.3265, 0.8403], ["O", 0.5382, 0.5178, 0.7573], ["O", 0.2982, 0.6339, 0.9001], ["O", 0.0995, 0.4453, 0.8585], ["Nb", 0.9746, 0.7041, 0.8195], ["O", 0.8539, 0.6694, 0.6047], ["O", 0.4823, 0.4986, 0.6048], ["Ta", 0.1335, 0.286, 0.8466], ["O", 0.1135, 0.7215, 0.8519], ["O", 0.6563, 0.372, 0.8262], ["O", 0.7333, 0.1844, 0.8033], ["O", 0.341, 0.294, 0.7124], ["O", 0.2325, 0.1869, 0.8365], ["Ta", 0.0034, 0.331, 0.6319], ["O", 0.0274, 0.219, 0.6594], ["O", 0.7033, 0.3817, 0.7649], ["O", 0.9719, 0.1439, 0.8656], ["Ta", 0.665, 0.6919, 0.8349], ["Nb", 0.4877, 0.3395, 0.6333], ["O", 0.6298, 0.0077, 0.9005], ["O", 0.1027, 0.3323, 0.8099], ["Nb", 0.7766, 0.5888, 0.8908], ["O", 0.8614, 0.009, 0.9177], ["O", 0.177, 0.8204, 0.9658], ["O", 0.9691, 0.3566, 0.7629], ["O", 0.3725, 0.9103, 0.9204], ["O", 0.6939, 0.2544, 0.6962], ["O", 0.9832, 0.4895, 0.6042], ["O", 0.5284, 0.978, 0.6675], ["O", 0.4749, 0.1952, 0.8589], ["O", 0.9846, 0.6781, 0.6501], ["O", 0.771, 0.0138, 0.6472], ["Nb", 0.7693, 0.249, 0.7667], ["O", 0.6077, 0.7043, 0.9152], ["O", 0.7793, 0.2368, 0.9248], ["O", 0.656, 0.8262, 0.8106], ["O", 0.3466, 0.2007, 0.9655], ["O", 0.3403, 0.6688, 0.6024], ["Nb", 0.4922, 0.3548, 0.9407], ["Nb", 0.6287, 0.1854, 0.8374], ["O", 0.3017, 0.6397, 0.8075], ["Nb", 0.6035, 0.4517, 0.7868], ["O", 0.4432, 0.2151, 0.6634], ["Nb", 0.3819, 0.4677, 0.7311], ["Ta", 0.0466, 0.8676, 0.634], ["O", 0.8269, 0.6938, 0.9657], ["O", 0.1714, 0.3633, 0.6049], ["O", 0.1721, 0.5031, 0.6478], ["O", 0.5223, 0.0114, 0.9662], ["Ta", 0.837, 0.1393, 0.8949], ["O", 0.872, 0.1957, 0.6044], ["Nb", 0.5655, 0.0871, 0.929], ["Nb", 0.6032, 0.0733, 0.702], ["O", 0.138, 0.3315, 0.9661], ["Ta", 0.8406, 0.5153, 0.6317], ["O", 0.1617, 0.8397, 0.6054], ["Nb", 0.9163, 0.0363, 0.6776], ["Nb", 0.098, 0.591, 0.8781], ["O", 0.4415, 0.6073, 0.7082], ["Ta", 0.2473, 0.7447, 0.9379], ["O", 0.8895, 0.5084, 0.8792], ["O", 0.7733, 0.6331, 0.8025], ["O", 0.087, 0.0666, 0.6987], ["O", 0.6658, 0.0985, 0.7437], ["O", 0.5218, 0.9971, 0.6065], ["O", 0.3251, 0.4118, 0.8623], ["O", 0.3703, 0.4017, 0.6507], ["O", 0.8463, 0.7279, 0.8518], ["O", 0.1943, 0.9837, 0.6584], ["O", 0.8696, 0.3708, 0.6497], ["Ta", 0.5876, 0.9107, 0.6346], ["O", 0.3631, 0.1954, 0.6058], ["O", 0.7716, 0.0262, 0.701], ["O", 0.0004, 0.492, 0.9663], ["O", 0.6761, 0.8368, 0.9664], ["O", 0.463, 0.8875, 0.7743], ["O", 0.6668, 0.3607, 0.6051], ["O", 0.0786, 0.6419, 0.9171], ["O", 0.0715, 0.8729, 0.8063], ["Ta", 0.2908, 0.1178, 0.6903], ["O", 0.8446, 0.1672, 0.9692], ["O", 0.3901, 0.0474, 0.71], ["O", 0.5127, 0.5225, 0.8184], ["O", 0.6712, 0.4821, 0.6498], ["O", 0.5959, 0.5192, 0.8691], ["O", 0.6813, 0.476, 0.9204], ["O", 0.2508, 0.491, 0.7566], ["O", 0.4854, 0.7161, 0.6498], ["O", 0.0264, 0.5788, 0.7988], ["O", 0.9741, 0.9791, 0.9654], ["Nb", 0.82, 0.8407, 0.9412], ["O", 0.5098, 0.4957, 0.9677], ["O", 0.4972, 0.9815, 0.8316], ["Ta", 0.1379, 0.4892, 0.787], ["Ta", 0.3482, 0.5491, 0.6316], ["O", 0.403, 0.4195, 0.9154], ["O", 0.3242, 0.6687, 0.9651], ["O", 0.5463, 0.7243, 0.8602], ["O", 0.7628, 0.2104, 0.8635], ["Nb", 0.9766, 0.3251, 0.9471], ["Nb", 0.4734, 0.83, 0.8066], ["O", 0.4347, 0.2853, 0.7992], ["O", 0.4887, 0.1964, 0.9179], ["O", 0.0127, 0.9852, 0.6064]]}, "structure_after_r2scan": {"lattice_angstrom": [[9.228, 5.328, 0.0], [-9.228, 5.328, 0.0], [0.0, 0.0, 48.035]], "sites_fractional": [["Si", 0.9979, 0.4988, 0.5698], ["Si", 0.167, 0.8337, 0.5708], ["Si", 0.0012, 0.9971, 0.5716], ["Si", 0.1678, 0.3379, 0.5701], ["Si", 0.3352, 0.6686, 0.5687], ["Si", 0.3376, 0.1697, 0.5711], ["Si", 0.4981, 0.5006, 0.5702], ["Si", 0.6662, 0.8328, 0.5701], ["Si", 0.504, 0.9992, 0.5715], ["Si", 0.6662, 0.3366, 0.5703], ["Si", 0.8366, 0.6678, 0.5702], ["Si", 0.8397, 0.1702, 0.5702], ["C", 0.1661, 0.6669, 0.5577], ["C", 0.3364, 0.0012, 0.5587], ["C", 0.1678, 0.1679, 0.559], ["C", 0.334, 0.5011, 0.5565], ["C", 0.5014, 0.8349, 0.5565], ["C", 0.5005, 0.3352, 0.557], ["C", 0.6679, 0.6663, 0.558], ["C", 0.8356, 0.0004, 0.5581], ["C", 0.6692, 0.1689, 0.5587], ["C", 0.8332, 0.5006, 0.5569], ["C", 0.0013, 0.8337, 0.5569], ["C", 0.0023, 0.3357, 0.5564], ["Si", 0.1661, 0.6666, 0.5182], ["Si", 0.334, 0.0001, 0.5188], ["Si", 0.1667, 0.1667, 0.5188], ["Si", 0.3333, 0.4998, 0.5178], ["Si", 0.5003, 0.8339, 0.5179], ["Si", 0.5, 0.3337, 0.5181], ["Si", 0.6668, 0.6663, 0.5184], ["Si", 0.8339, 1.0, 0.5186], ["Si", 0.667, 0.1669, 0.5187], ["Si", 0.8331, 0.5, 0.518], ["Si", 0.0, 0.8333, 0.5181], ["Si", 0.0005, 0.3338, 0.5178], ["C", 0.1667, 0.5, 0.5051], ["C", 0.3333, 0.8333, 0.5051], ["C", 0.1667, 1.0, 0.5051], ["C", 0.3333, 0.3333, 0.5051], ["C", 0.5, 0.6667, 0.5051], ["C", 0.5, 0.1667, 0.5051], ["C", 0.6667, 0.5, 0.5051], ["C", 0.8333, 0.8333, 0.5051], ["C", 0.6667, 1.0, 0.5051], ["C", 0.8333, 0.3333, 0.5051], ["C", 0.0, 0.6667, 0.5051], ["C", 0.0, 0.1667, 0.5051], ["Si", 0.1667, 0.5, 0.4657], ["Si", 0.3333, 0.8333, 0.4657], ["Si", 0.1667, 1.0, 0.4657], ["Si", 0.3333, 0.3333, 0.4657], ["Si", 0.5, 0.6667, 0.4657], ["Si", 0.5, 0.1667, 0.4657], ["Si", 0.6667, 0.5, 0.4657], ["Si", 0.8333, 0.8333, 0.4657], ["Si", 0.6667, 1.0, 0.4657], ["Si", 0.8333, 0.3333, 0.4657], ["Si", 0.0, 0.6667, 0.4657], ["Si", 0.0, 0.1667, 0.4657], ["C", 0.1667, 0.6667, 0.4525], ["C", 0.3333, 0.0, 0.4525], ["C", 0.1667, 0.1667, 0.4525], ["C", 0.3333, 0.5, 0.4525], ["C", 0.5, 0.8333, 0.4525], ["C", 0.5, 0.3333, 0.4525], ["C", 0.6667, 0.6667, 0.4525], ["C", 0.8333, 0.0, 0.4525], ["C", 0.6667, 0.1667, 0.4525], ["C", 0.8333, 0.5, 0.4525], ["C", 0.0, 0.8333, 0.4525], ["C", 0.0, 0.3333, 0.4525], ["Si", 0.1667, 0.6667, 0.4132], ["Si", 0.3333, 0.0, 0.4132], ["Si", 0.1667, 0.1667, 0.4132], ["Si", 0.3333, 0.5, 0.4132], ["Si", 0.5, 0.8333, 0.4132], ["Si", 0.5, 0.3333, 0.4132], ["Si", 0.6667, 0.6667, 0.4132], ["Si", 0.8333, 0.0, 0.4132], ["Si", 0.6667, 0.1667, 0.4132], ["Si", 0.8333, 0.5, 0.4132], ["Si", 0.0, 0.8333, 0.4132], ["Si", 0.0, 0.3333, 0.4132], ["C", 1.0, 0.5, 0.4003], ["C", 0.1667, 0.8333, 0.4003], ["C", 0.0, 0.0, 0.4003], ["C", 0.1667, 0.3333, 0.4003], ["C", 0.3333, 0.6667, 0.4003], ["C", 0.3333, 0.1667, 0.4003], ["C", 0.5, 0.5, 0.4003], ["C", 0.6667, 0.8333, 0.4003], ["C", 0.5, 1.0, 0.4003], ["C", 0.6667, 0.3333, 0.4003], ["C", 0.8333, 0.6667, 0.4003], ["C", 0.8333, 0.1667, 0.4003], ["Si", 1.0, 0.5, 0.3608], ["Si", 0.1667, 0.8333, 0.3608], ["Si", 0.0, 0.0, 0.3608], ["Si", 0.1667, 0.3333, 0.3608], ["Si", 0.3333, 0.6667, 0.3608], ["Si", 0.3333, 0.1667, 0.3608], ["Si", 0.5, 0.5, 0.3608], ["Si", 0.6667, 0.8333, 0.3608], ["Si", 0.5, 1.0, 0.3608], ["Si", 0.6667, 0.3333, 0.3608], ["Si", 0.8333, 0.6667, 0.3608], ["Si", 0.8333, 0.1667, 0.3608], ["C", 0.1667, 0.6667, 0.3477], ["C", 0.3333, 0.0, 0.3477], ["C", 0.1667, 0.1667, 0.3477], ["C", 0.3333, 0.5, 0.3477], ["C", 0.5, 0.8333, 0.3477], ["C", 0.5, 0.3333, 0.3477], ["C", 0.6667, 0.6667, 0.3477], ["C", 0.8333, 0.0, 0.3477], ["C", 0.6667, 0.1667, 0.3477], ["C", 0.8333, 0.5, 0.3477], ["C", 0.0, 0.8333, 0.3477], ["C", 0.0, 0.3333, 0.3477], ["H", 0.1667, 0.6667, 0.3254], ["H", 0.3333, 0.0, 0.3254], ["H", 0.1667, 0.1667, 0.3254], ["H", 0.3333, 0.5, 0.3254], ["H", 0.5, 0.8333, 0.3254], ["H", 0.5, 0.3333, 0.3254], ["H", 0.6667, 0.6667, 0.3254], ["H", 0.8333, 0.0, 0.3254], ["H", 0.6667, 0.1667, 0.3254], ["H", 0.8333, 0.5, 0.3254], ["H", 0.0, 0.8333, 0.3254], ["H", 0.0, 0.3333, 0.3254], ["Si", 0.996, 0.4978, 0.0017], ["Si", 0.1641, 0.8312, 0.0004], ["Si", 0.9952, 0.9947, 0.9992], ["Si", 0.1609, 0.3317, 0.9992], ["Si", 0.3318, 0.6648, 0.0004], ["Si", 0.3341, 0.1695, 0.999], ["Si", 0.5006, 0.4973, 0.0006], ["Si", 0.6654, 0.8309, 0.0001], ["Si", 0.5023, 0.0002, 0.9999], ["Si", 0.6616, 0.33, 0.0002], ["Si", 0.83, 0.6662, 0.9999], ["Si", 0.8333, 0.1651, 0.0025], ["C", 0.1652, 0.6652, 0.0133], ["C", 0.333, 0.0, 0.0117], ["C", 0.1633, 0.1647, 0.0112], ["C", 0.3311, 0.4973, 0.0119], ["C", 0.4987, 0.8317, 0.0126], ["C", 0.4977, 0.3314, 0.0142], ["C", 0.6644, 0.6653, 0.0135], ["C", 0.8317, 0.9973, 0.0135], ["C", 0.6661, 0.1657, 0.0135], ["C", 0.8298, 0.499, 0.0126], ["C", 0.999, 0.8316, 0.013], ["C", 0.999, 0.3333, 0.0144], ["Si", 0.1663, 0.6664, 0.0526], ["Si", 0.3335, 0.0004, 0.0519], ["Si", 0.166, 0.1662, 0.0517], ["Si", 0.3327, 0.4991, 0.0521], ["Si", 0.4999, 0.833, 0.0523], ["Si", 0.4995, 0.3329, 0.0527], ["Si", 0.6663, 0.6663, 0.0525], ["Si", 0.8331, 0.999, 0.0526], ["Si", 0.6662, 0.1665, 0.0526], ["Si", 0.8323, 0.4999, 0.0523], ["Si", 0.9998, 0.8331, 0.0523], ["Si", 0.0001, 0.3334, 0.0531], ["C", 0.1667, 0.5, 0.0654], ["C", 0.3333, 0.8333, 0.0654], ["C", 0.1667, 1.0, 0.0654], ["C", 0.3333, 0.3333, 0.0654], ["C", 0.5, 0.6667, 0.0654], ["C", 0.5, 0.1667, 0.0654], ["C", 0.6667, 0.5, 0.0654], ["C", 0.8333, 0.8333, 0.0654], ["C", 0.6667, 1.0, 0.0654], ["C", 0.8333, 0.3333, 0.0654], ["C", 0.0, 0.6667, 0.0654], ["C", 0.0, 0.1667, 0.0654], ["Si", 0.1667, 0.5, 0.1048], ["Si", 0.3333, 0.8333, 0.1048], ["Si", 0.1667, 1.0, 0.1048], ["Si", 0.3333, 0.3333, 0.1048], ["Si", 0.5, 0.6667, 0.1048], ["Si", 0.5, 0.1667, 0.1048], ["Si", 0.6667, 0.5, 0.1048], ["Si", 0.8333, 0.8333, 0.1048], ["Si", 0.6667, 1.0, 0.1048], ["Si", 0.8333, 0.3333, 0.1048], ["Si", 0.0, 0.6667, 0.1048], ["Si", 0.0, 0.1667, 0.1048], ["C", 0.1667, 0.6667, 0.118], ["C", 0.3333, 0.0, 0.118], ["C", 0.1667, 0.1667, 0.118], ["C", 0.3333, 0.5, 0.118], ["C", 0.5, 0.8333, 0.118], ["C", 0.5, 0.3333, 0.118], ["C", 0.6667, 0.6667, 0.118], ["C", 0.8333, 0.0, 0.118], ["C", 0.6667, 0.1667, 0.118], ["C", 0.8333, 0.5, 0.118], ["C", 0.0, 0.8333, 0.118], ["C", 0.0, 0.3333, 0.118], ["Si", 0.1667, 0.6667, 0.1573], ["Si", 0.3333, 0.0, 0.1573], ["Si", 0.1667, 0.1667, 0.1573], ["Si", 0.3333, 0.5, 0.1573], ["Si", 0.5, 0.8333, 0.1573], ["Si", 0.5, 0.3333, 0.1573], ["Si", 0.6667, 0.6667, 0.1573], ["Si", 0.8333, 0.0, 0.1573], ["Si", 0.6667, 0.1667, 0.1573], ["Si", 0.8333, 0.5, 0.1573], ["Si", 0.0, 0.8333, 0.1573], ["Si", 0.0, 0.3333, 0.1573], ["C", 1.0, 0.5, 0.1702], ["C", 0.1667, 0.8333, 0.1702], ["C", 0.0, 0.0, 0.1702], ["C", 0.1667, 0.3333, 0.1702], ["C", 0.3333, 0.6667, 0.1702], ["C", 0.3333, 0.1667, 0.1702], ["C", 0.5, 0.5, 0.1702], ["C", 0.6667, 0.8333, 0.1702], ["C", 0.5, 1.0, 0.1702], ["C", 0.6667, 0.3333, 0.1702], ["C", 0.8333, 0.6667, 0.1702], ["C", 0.8333, 0.1667, 0.1702], ["Si", 1.0, 0.5, 0.2097], ["Si", 0.1667, 0.8333, 0.2097], ["Si", 0.0, 0.0, 0.2097], ["Si", 0.1667, 0.3333, 0.2097], ["Si", 0.3333, 0.6667, 0.2097], ["Si", 0.3333, 0.1667, 0.2097], ["Si", 0.5, 0.5, 0.2097], ["Si", 0.6667, 0.8333, 0.2097], ["Si", 0.5, 1.0, 0.2097], ["Si", 0.6667, 0.3333, 0.2097], ["Si", 0.8333, 0.6667, 0.2097], ["Si", 0.8333, 0.1667, 0.2097], ["C", 0.1667, 0.6667, 0.2228], ["C", 0.3333, 0.0, 0.2228], ["C", 0.1667, 0.1667, 0.2228], ["C", 0.3333, 0.5, 0.2228], ["C", 0.5, 0.8333, 0.2228], ["C", 0.5, 0.3333, 0.2228], ["C", 0.6667, 0.6667, 0.2228], ["C", 0.8333, 0.0, 0.2228], ["C", 0.6667, 0.1667, 0.2228], ["C", 0.8333, 0.5, 0.2228], ["C", 0.0, 0.8333, 0.2228], ["C", 0.0, 0.3333, 0.2228], ["H", 0.1667, 0.6667, 0.2451], ["H", 0.3333, 0.0, 0.2451], ["H", 0.1667, 0.1667, 0.2451], ["H", 0.3333, 0.5, 0.2451], ["H", 0.5, 0.8333, 0.2451], ["H", 0.5, 0.3333, 0.2451], ["H", 0.6667, 0.6667, 0.2451], ["H", 0.8333, 0.0, 0.2451], ["H", 0.6667, 0.1667, 0.2451], ["H", 0.8333, 0.5, 0.2451], ["H", 0.0, 0.8333, 0.2451], ["H", 0.0, 0.3333, 0.2451], ["O", 0.8917, 0.8637, 0.6574], ["Nb", 0.4799, 0.578, 0.8923], ["O", 0.0133, 0.3021, 0.9081], ["O", 0.6441, 0.3196, 0.9667], ["O", 0.8976, 0.7495, 0.9125], ["O", 0.6543, 0.8276, 0.6035], ["Nb", 0.3922, 0.2219, 0.8331], ["O", 0.541, 0.4802, 0.7579], ["O", 0.3057, 0.5891, 0.892], ["O", 0.0941, 0.3792, 0.8555], ["Nb", 0.9805, 0.6392, 0.8199], ["O", 0.852, 0.6657, 0.6046], ["O", 0.4776, 0.4914, 0.6045], ["Ta", 0.1135, 0.209, 0.8442], ["O", 0.1202, 0.6527, 0.8506], ["O", 0.6058, 0.2661, 0.8211], ["O", 0.7074, 0.1039, 0.8026], ["O", 0.3387, 0.2737, 0.7107], ["O", 0.1883, 0.0924, 0.8291], ["Ta", 0.9979, 0.323, 0.6315], ["O", 0.0184, 0.2044, 0.6578], ["O", 0.691, 0.3199, 0.7653], ["O", 0.9553, 0.0881, 0.8666], ["Ta", 0.6715, 0.6195, 0.8357], ["Nb", 0.4795, 0.3288, 0.6329], ["O", 0.6224, 0.9805, 0.8989], ["O", 0.0831, 0.2555, 0.8075], ["Nb", 0.8049, 0.5721, 0.8935], ["O", 0.8597, 0.9912, 0.9181], ["O", 0.1606, 0.8173, 0.9658], ["O", 0.9478, 0.2787, 0.7624], ["O", 0.362, 0.8751, 0.9193], ["O", 0.6725, 0.2236, 0.6971], ["O", 0.9766, 0.4825, 0.604], ["O", 0.5107, 0.9579, 0.6659], ["O", 0.4316, 0.0978, 0.8543], ["O", 0.9756, 0.6667, 0.6497], ["O", 0.7591, 0.0077, 0.6463], ["Nb", 0.7481, 0.1788, 0.7666], ["O", 0.62, 0.7039, 0.9152], ["O", 0.768, 0.2104, 0.9237], ["O", 0.6564, 0.7431, 0.8092], ["O", 0.3487, 0.1909, 0.9651], ["O", 0.3423, 0.6672, 0.6025], ["Nb", 0.5018, 0.3421, 0.9419], ["Nb", 0.6023, 0.099, 0.8367], ["O", 0.2911, 0.5545, 0.8068], ["Nb", 0.5893, 0.3915, 0.7855], ["O", 0.4301, 0.1975, 0.6621], ["Nb", 0.3862, 0.4412, 0.7305], ["Ta", 0.033, 0.8523, 0.6319], ["O", 0.8254, 0.6818, 0.9661], ["O", 0.1674, 0.3605, 0.6044], ["O", 0.1658, 0.4958, 0.6474], ["O", 0.5178, 0.0031, 0.9658], ["Ta", 0.8308, 0.1139, 0.8944], ["O", 0.8695, 0.1893, 0.6038], ["Nb", 0.5561, 0.0583, 0.9276], ["Nb", 0.5799, 0.0405, 0.7009], ["O", 0.1336, 0.3334, 0.9648], ["Ta", 0.8322, 0.5038, 0.6315], ["O", 0.1567, 0.8323, 0.6046], ["Nb", 0.9034, 0.0212, 0.6762], ["Nb", 0.1076, 0.5242, 0.8778], ["O", 0.4455, 0.5829, 0.7082], ["Ta", 0.2308, 0.7302, 0.9411], ["O", 0.9018, 0.4753, 0.8819], ["O", 0.7689, 0.5546, 0.8051], ["O", 0.0768, 0.0505, 0.6967], ["O", 0.6295, 0.0395, 0.7432], ["O", 0.5186, 0.9916, 0.6056], ["O", 0.3091, 0.3146, 0.8576], ["O", 0.358, 0.3873, 0.6498], ["O", 0.8632, 0.679, 0.8515], ["O", 0.1817, 0.9661, 0.6565], ["O", 0.8602, 0.3592, 0.6492], ["Ta", 0.5787, 0.8974, 0.6329], ["O", 0.3588, 0.1886, 0.605], ["O", 0.7547, 0.0017, 0.6996], ["O", 0.9941, 0.4901, 0.9669], ["O", 0.6756, 0.8291, 0.966], ["O", 0.4693, 0.8, 0.7765], ["O", 0.662, 0.3557, 0.6046], ["O", 0.0947, 0.5822, 0.919], ["O", 0.0731, 0.7993, 0.8034], ["Ta", 0.2763, 0.0925, 0.6885], ["O", 0.8467, 0.1725, 0.9684], ["O", 0.3678, 0.0141, 0.7083], ["O", 0.5135, 0.4423, 0.822], ["O", 0.662, 0.4711, 0.6496], ["O", 0.6233, 0.5135, 0.8737], ["O", 0.6938, 0.46, 0.9221], ["O", 0.235, 0.4396, 0.7537], ["O", 0.4841, 0.7036, 0.6494], ["O", 0.0166, 0.5084, 0.7977], ["O", 0.9736, 0.9711, 0.9653], ["Nb", 0.8206, 0.8271, 0.9419], ["O", 0.507, 0.4864, 0.9667], ["O", 0.4883, 0.895, 0.8325], ["Ta", 0.122, 0.4164, 0.7854], ["Ta", 0.3422, 0.5398, 0.6312], ["O", 0.418, 0.4019, 0.9136], ["O", 0.3244, 0.6676, 0.9657], ["O", 0.5352, 0.6661, 0.8554], ["O", 0.7566, 0.1686, 0.861], ["Nb", 0.9734, 0.3284, 0.9456], ["Nb", 0.47, 0.739, 0.8091], ["O", 0.4008, 0.23, 0.7918], ["O", 0.4869, 0.1749, 0.9177], ["O", 0.0059, 0.9782, 0.6055]]}, "definitions": "The barrier for holes is the channel's valence edge less the insulator's, and that for electrons is the insulator's conduction edge less the channel's. By our own rule, the glass's valence edge passes over one filled level for every 20 anions, which in oxides usually puts it 0.2 to 0.7 eV under the highest, and with nitrogen can put it further. Its conduction edge passes over up to as many empty levels that are spread over fewer than ten atoms.", "run_times": ["r²SCAN and HSE06 on the channel's crystal (8 atoms): 8 s on 16 vCPUs (Intel Xeon).", "melt, quench and vibrations of the glass with PET-MAD, 6 runs (98 atoms): 1,903 to 2,252 s each on 4 vCPUs (AMD EPYC).", "r²SCAN relaxation of the glass in the DFT code, 6 runs (98 atoms): 242 to 1,054 s each on 16 vCPUs (AMD EPYC, Intel Xeon).", "levels of the glass in the DFT code, once with HSE06 and twice with dielectric-dependent PBE0, 6 runs (98 atoms): 221 to 472 s each on 16 vCPUs (AMD EPYC, Intel Xeon).", "melt and quench of the insulator on the channel with PET-MAD, 10 runs (278 atoms): 1,050 to 1,854 s each on 16 vCPUs (AMD EPYC).", "r²SCAN relaxation of the stack in the DFT code, 10 runs (374 atoms): 316 to 872 s each on 16 vCPUs (Intel Xeon)."]}